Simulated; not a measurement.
{"formula": "HfRu4Sn3", "space_group": "I4/mmm", "property": "plasma frequency and Fermi velocity", "method": {"name": "r²SCAN", "program": "The DFT code and BoltzTraP2 26.3.1", "known_error": "In our tests on 28 metals, its plasma frequencies missed the measured ones by 13% in the median and were mostly too high, most of all in the magnets Fe and FeSn, at 1.7 and 2.6 times the measured."}, "notes": ["BoltzTraP2 interpolated the bands from 6875 irreducible k-points. The sums over the Fermi surface are at 300 K, without spin–orbit coupling. The plasma frequency is Drude's, unscreened. All electrons are taken to have one mean free path λ, which isn't calculated. Correlations that make electrons heavier are left out."], "structure": {"cell": {"a": 4.528, "c": 12.805}, "sites": [["Hf", "2a", 0, 0, 0], ["Ru", "8g", 0, 0.5, 0.1265], ["Sn", "2b", 0, 0, 0.5], ["Sn", "4e", 0, 0, 0.2484]], "relaxed_in": "r²SCAN", "starting_structure": "a calculated one from the Alexandria database"}, "values": {"plasma_frequency_eV": 2.47, "rms_fermi_velocity_1e5_m_per_s": 4.16, "resistivity_times_mean_free_path_1e-16_ohm_m2": 43.6, "lowest_plasma_frequency_eV": 2.08, "highest_plasma_frequency_eV": 2.65, "resistivity_times_mean_free_path_along_best_axis_1e-16_ohm_m2": 40.3, "resistivity_times_mean_free_path_along_worst_axis_1e-16_ohm_m2": 52.0}, "ground_state": {"method": "r²SCAN", "program": "dft", "energy_above_hull_meV_per_atom": 41, "magnetic_order": "none"}, "notes_on_the_results": {"notes": ["The plasma frequency is 2.65 eV in the ab plane and 2.08 along c, with a root mean square of 2.47. On their own k-mesh, these sums have 0.22 states per eV and atom at the Fermi level.", "The resistivity times λ is 40.3 × 10⁻¹⁶ Ω m² in the ab plane and 52.0 along c, with a harmonic mean of 43.6."]}, "run_times": {"this_property": ["r²SCAN single point with band energies, 2 runs (8 atoms, 400 k-points): 15 s (bands at 65 k-points) and 20 s (bands at 153 k-points) on 4 vCPUs (AMD EPYC).", "r²SCAN single point with band energies, 14 runs (8 atoms, 400 k-points): from 10 s (bands at 320 k-points) to 28 s (bands at 957 k-points) on 16 vCPUs (AMD EPYC), summing to 4.5 min.", "BoltzTraP2, band interpolation and Boltzmann transport, 5 runs (8 atoms, 5 bands): from 5 s (65 irreducible k-points) to 55 s (2,326 irreducible k-points) on 4 vCPUs (AMD EPYC), summing to 91 s.", "BoltzTraP2, band interpolation and Boltzmann transport (8 atoms, 5 bands, 6,875 irreducible k-points): 5.1 min on 32 vCPUs (AMD EPYC).", "Together these used 4.1 vCPU-hours."]}}